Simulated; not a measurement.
{"formula": "BaPuF5", "space_group": "P4/mmm", "property": "Bader charges", "method": {"name": "r²SCAN+U (U = 1 eV on Pu), with Bader's analysis of the density", "program": "our DFT code", "known_error": "In our tests on over 100 crystals, our DFT code's and VASP's mean charges of an element differed by 0.01 e in the median, and by about 0.3 e at most, in perchlorates, where our DFT code's match a calculation with all the electrons."}, "notes": ["A Bader charge is not an oxidation state: in a salt it's usually smaller, and in an alloy it also counts how the atoms share the space.", "Our own script averages the atoms' charges, and gives any maximum of the density on a bond between two like atoms of a non-metal or metalloid to those atoms.", "The values leave out spin–orbit coupling.", "The remaining notes are on the crystal's structure and ground state.", "With spin–orbit coupling a gap in r²SCAN+U is usually too narrow, so it needn't be nearer the real one than the gap without.", "r²SCAN+U can choose the wrong magnetic order, or give one to a crystal that really has none."], "caution": "The crystal's structure or ground state is in some doubt; see the notes after the results.", "structure": {"cell": {"a": 4.015, "c": 6.576}, "sites": [["Ba", "1a", 0, 0, 0], ["Pu", "1d", 0.5, 0.5, 0.5], ["F", "1c", 0.5, 0.5, 0], ["F", "4i", 0, 0.5, 0.3029]], "relaxed_in": "r²SCAN+U (U = 1 eV on Pu)", "starting_structure": "a calculated one from the Alexandria database"}, "values": {"mean_charges_e": {"Ba": 1.74, "Pu": 2.35, "F": -0.82}, "mean_basin_volumes_Å3": {"Ba": 22.3, "Pu": 17.3, "F": 13.3}}, "ground_state": {"method": "r²SCAN+U", "program": "our DFT code", "energy_above_hull_meV_per_atom": 3, "magnetic_order": "antiferromagnetic"}, "notes_on_the_results": {"notes": ["The remaining notes are on the crystal's structure and ground state.", "The ground state's moments on plutonium are the spins alone, without the orbital moments that spin–orbit coupling brings. The real moments on plutonium, and their order, may be quite different, or they may vanish.", "An order of the f orbitals strains the crystal by up to 0.8% and shifts atoms by up to 0.06 Å, which is averaged out in the structure that is given."]}, "run_times": {"this_property": ["Our DFT code, r²SCAN+U single point with Bader charges (14 atoms, 192 k-points, spin-polarised): 62 s on 16 vCPUs (Intel Xeon)."]}}